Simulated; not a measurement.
{"formula": "NaAlGe2O6", "space_group": "C2/c", "property": "Bader charges", "method": {"name": "r²SCAN, with Bader's analysis of the density", "program": "our DFT code", "known_error": "In our tests on over 100 crystals, our DFT code's and VASP's mean charges of an element differed by 0.01 e in the median, and by about 0.3 e at most, in perchlorates, where our DFT code's match a calculation with all the electrons."}, "notes": ["Sites are numbered by element in the order of the structure's list, and are given only where an element's atoms differ by 0.05 e or more.", "A Bader charge is not an oxidation state: in a salt it's usually smaller, and in an alloy it also counts how the atoms share the space.", "Our own script averages the atoms' charges, and gives any maximum of the density on a bond between two like atoms of a non-metal or metalloid to those atoms.", "The remaining notes are on the crystal's structure and ground state.", "The gap in r²SCAN is typically 20 to 30% too narrow, by our tests."], "values": {"mean_charges_e": {"Na": 0.89, "Al": 2.57, "Ge": 2.54, "O": -1.42}, "charges_of_unlike_sites_e": {"O1": -1.48, "O2": -1.49, "O3": -1.31}, "mean_basin_volumes_Å3": {"Na": 8.2, "Al": 3.6, "Ge": 7.7, "O": 17.1}}, "structure": {"cell": {"a": 9.905, "b": 10.255, "c": 5.511, "beta": 111.97}, "sites": [["Na", "4e", 0, 0.107, 0.25], ["Al", "4e", 0, 0.7963, 0.25], ["Ge", "8f", 0.1879, 0.417, 0.1885], ["O", "8f", 0.0977, 0.2756, 0.0505], ["O", "8f", 0.1228, 0.0968, 0.6877], ["O", "8f", 0.142, 0.4542, 0.4606]], "relaxed_in": "r²SCAN", "starting_structure": "a calculated one from the Alexandria database"}, "ground_state": {"method": "r²SCAN", "program": "our DFT code", "energy_above_hull_meV_per_atom": 27, "magnetic_order": "none"}, "notes_on_the_results": {"notes": ["The remaining notes are on the crystal's structure and ground state.", "Another structure of this formula, one from our own calculations in space group C2/c too but with its atoms arranged differently, lies 27 meV per atom below the crystal."]}, "run_times": {"this_property": ["Our DFT code, r²SCAN single point with Bader charges (20 atoms, 168 k-points): 9 s on 16 vCPUs (Intel Xeon)."]}}